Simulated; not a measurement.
{"formula": "Mn2Ru", "space_group": "P6_3/mmc", "property": "a calculation that gave no result", "of": {"calculation": "magnetocrystalline anisotropy", "settings": {"functional": "r2SCAN", "self-consistent": false}}, "method": {"name": "magnetocrystalline anisotropy, for the crystal as relaxed in r²SCAN", "program": "dft"}, "notes": ["The remaining notes are on the crystal's structure and ground state.", "A non-collinear magnetic order, of which none was calculated, may be lower.", "r²SCAN can give a metal moments that are too large, or that the real one lacks, and can choose the wrong order."], "caution": "The crystal's structure or ground state is in some doubt; see the notes after the results.", "structure": {"cell": {"a": 4.79, "c": 7.741}, "sites": [["Mn", "2a", 0, 0, 0], ["Mn", "6h", 0.1737, 0.3474, 0.25], ["Ru", "4f", "1/3", "2/3", 0.5706]], "relaxed_in": "r²SCAN", "starting_structure": "a calculated one from the Open Quantum Materials Database"}, "ground_state": {"method": "r²SCAN", "program": "dft", "energy_above_hull_meV_per_atom": 222, "magnetic_order": "antiferromagnetic"}, "notes_on_the_results": {"notes": ["The anisotropy is not settled, since the spins' response to spin–orbit coupling comes out unstable. An unstable response may be the method's fault, or the calculated collinear order may be no minimum.", "The remaining notes are on the crystal's structure and ground state.", "In its magnetic order, a distortion strains the crystal by up to 0.9% and shifts atoms by up to 0.04 Å, which is averaged out in the structure that is given."]}, "run_times": {"this_calculation": ["r²SCAN single point with force-theorem magnetic anisotropy, stopped by an error, 3 runs (24 atoms, 128 k-points, spin-polarised): 1.8 to 4.3 min each on 16 vCPUs (AMD EPYC), summing to 8.0 min."]}}